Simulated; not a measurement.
{"formula": "YGaAl", "space_group": "C2/m", "property": "relaxed structure and formation energy", "method": {"name": "r²SCAN", "program": "dft", "known_error": "On alloys and other crystals with few anions or none in our tests, it missed measured formation enthalpies by 0.05 eV per atom and volumes by 1.5% on average. Its competing phases and elements may have used any of our builds. Put on one zero, their energies agreed within 0.13 meV per atom in nine of ten, but about one magnetic run in fifty ended in another state."}, "notes": ["A learned potential took the relaxation's first steps, and DFT finished it. No distortion of lower symmetry was looked for, except any that an order of spins or orbitals brings, so the crystal may be unstable against one.", "The hull is built from a list of measured and predicted phases of these elements, in the same method. Most of those were relaxed by a learned potential and then loosely by DFT, which in a few left the potential's cell as it was.", "In our tests the cohesive energies of 22 transition metals missed by 0.4 eV per atom on average, and a compound carries its elements' errors in proportion.", "The states at the Fermi level are averaged over about 0.1 eV.", "The formation energy is relative to hcp Y (ferromagnetic in r²SCAN, unlike the real metal; the moments lower that metal by about 40 meV per Y atom), α-Ga and fcc Al."], "structure": {"cell": {"a": 10.636, "b": 4.262, "c": 7.055, "beta": 129.62}, "sites": [["Y", "4i", 0.0604, 0, 0.314], ["Ga", "4i", 0.338, 0, 0.2924], ["Al", "4i", 0.3362, 0, 0.901]], "relaxed_in": "r²SCAN", "before_relaxation": {"source": "a calculated one from the Alexandria database", "space_group": "C2/m", "cell": {"a": 10.7, "b": 4.293, "c": 7.064, "beta": 129.75}, "sites": [["Y", "4i", 0.0597, 0, 0.3131], ["Ga", "4i", 0.3374, 0, 0.2916], ["Al", "4i", 0.3378, 0, 0.8986]]}}, "values": {"formation_energy_eV_per_atom": -0.643, "energy_above_hull_meV_per_atom": 34, "cohesive_energy_eV_per_atom": 4.16, "band_gap_eV": 0.0, "states_at_fermi_level_per_eV_per_atom": 0.5, "unenhanced_sommerfeld_coefficient_mJ_per_K2_per_mol_of_atoms": 1.19, "density_g_per_cm3": 5.01, "volume_Å3_per_atom": 20.53, "magnetic_order": "none", "dimensions_of_bonding": 3, "is_polar": false, "nearest_neighbours_Å": {"Ga–Al": 2.57, "Y–Ga": 3.05}, "neighbours": {"Y": "5 Ga (1 at 3.05, 2 at 3.10 and 2 at 3.11 Å), 6 Al at 3.14 to 3.45 Å and 4 Y (1 at 3.58, 1 at 3.74 and 2 at 3.77 Å) [1 more Ga at 3.62 Å]", "Ga": "3 Al (2 at 2.57 and 1 at 2.75 Å), 1 Ga at 2.75 Å and 5 Y (1 at 3.05, 2 at 3.10 and 2 at 3.11 Å)", "Al": "3 Ga (2 at 2.57 and 1 at 2.75 Å), 1 Al at 2.81 Å and 6 Y at 3.14 to 3.45 Å"}, "lowest_mixture_of_other_formulas": [{"formula": "YAl2", "space_group": "Fd-3m", "share_of_atoms": 0.5, "formation_energy_eV_per_atom": -0.581, "structure_is_from": "the Materials Project"}, {"formula": "YGa2", "space_group": "P6/mmm", "share_of_atoms": 0.5, "formation_energy_eV_per_atom": -0.773, "structure_is_from": "the Materials Project"}], "energy_above_that_mixture_meV_per_atom": 34}, "notes_on_the_results": {"notes": ["Another structure of this formula, one built by analogy with a form of TmGaAl, in space group P-6m2, lies 15 meV per atom below the crystal. That structure has a formation energy of −0.658 eV per atom and 21.4 Å³ per atom, and is listed with 3 atoms in its primitive cell. On its own mesh of k-points, that structure's gap is zero in r²SCAN.", "The relaxed crystal is itself among the listed phases, one built by analogy with a form of TmGaAl.", "No lower state came from starting with parallel or opposed spins."]}, "run_times": {"relaxation_and_ground_state": ["The learned potential PET-MAD, first guess at the structure, which DFT may not use (6 atoms): 14 s on 4 vCPUs (AMD EPYC).", "r²SCAN single point, 9 runs (6 atoms): from 7 s (288 k-points, light settings) to 18 s (288 k-points, spin-polarised, light settings) on 4 vCPUs (AMD EPYC), summing to 1.8 min.", "r²SCAN single point, 4 runs (12 atoms, spin-polarised, light settings): from 8 s (144 k-points) to 11 s (160 k-points) on 16 vCPUs (AMD EPYC), summing to 38 s.", "r²SCAN relaxation (6 atoms, 360 k-points, 5 steps): 9 s on 16 vCPUs (AMD EPYC).", "r²SCAN single point with band energies (6 atoms, 360 k-points, bands at 472 k-points): 9 s on 16 vCPUs (AMD EPYC).", "Together these used 23 vCPU-minutes."]}}